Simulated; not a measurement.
{"formula": "Sr2ScGaO5", "space_group": "Ima2", "property": "Seebeck coefficient against doping and temperature", "of": {"carriers": "holes"}, "method": {"name": "Boltzmann equation at a constant relaxation time, on r²SCAN's bands with spin–orbit coupling", "program": "The DFT code and BoltzTraP2 26.3.1"}, "notes": ["BoltzTraP2 interpolated the bands from 139 k-points that symmetry leaves distinct, and misses further points near the edges by about 1 meV.", "Each mass is that of one parabolic band with as many holes and the same conductivity or Seebeck coefficient.", "While one sign of carrier conducts, the coefficient depends on how the relaxation time changes with energy, and not on its length. The second set of values has scattering in proportion to the density of states, which in doped crystals missed measurements by more, nearly always falling short, and sometimes had the wrong sign.", "The highest power factor is sought among the dopings of 10¹⁷ to 10²¹ per cm³ that give the coefficient the carriers' own sign, and leave the Fermi level within 0.5 eV of the gap.", "Doping only moves the Fermi level in the static crystal's bands, which is crude at 10²¹ per cm³. Phonon drag and polarons are left out, and whether the crystal can be so doped or so heated isn't calculated.", "The remaining notes are on the crystal's structure and ground state.", "The gap in r²SCAN is typically 20 to 30% too narrow, by our tests."], "caution": "Some of these results are doubtful; see the notes after them.", "structure": {"cell": {"a": 15.112, "b": 5.925, "c": 5.697}, "sites": [["Sr", "8c", 0.1116, 0.0205, 0], ["Sc", "4a", 0, 0, 0.4937], ["Ga", "4b", 0.25, 0.5722, 0.0238], ["O", "4b", 0.25, 0.6592, 0.3447], ["O", "8c", 0.012, 0.7465, 0.2459], ["O", "8c", 0.1441, 0.0663, 0.4721]], "relaxed_in": "r²SCAN", "starting_structure": "a calculated one from the Materials Project"}, "values": {"net_doping_per_cm3": [1e+18, 1e+19, 1e+20, 1e+21], "seebeck_coefficient_microvolt_per_K": {"300 K": [575, 377, 186, 64], "600 K": [671, 474, 280, 117], "900 K": [729, 531, 335, 155]}, "seebeck_coefficient_with_scattering_by_density_of_states_microvolt_per_K": {"300 K": [536, 338, 141, 32], "600 K": [610, 411, 216, 63], "900 K": [664, 465, 269, 96]}, "seebeck_coefficient_by_axis_microvolt_per_K": {"a": {"300 K": [526, 330, 154, 74], "600 K": [674, 480, 295, 181], "900 K": [887, 691, 502, 369]}, "b": {"300 K": [576, 378, 189, 65], "600 K": [675, 477, 284, 119], "900 K": [733, 534, 338, 157]}, "c": {"300 K": [574, 376, 185, 63], "600 K": [670, 472, 278, 116], "900 K": [727, 529, 333, 153]}}, "conductivity_over_relaxation_time_1e18_per_ohm_m_s": {"300 K": [0.028, 0.28, 2.7, 19], "600 K": [0.022, 0.22, 2.2, 18], "900 K": [0.019, 0.19, 1.8, 16]}, "conductivity_over_relaxation_time_by_axis_1e18_per_ohm_m_s": {"a": {"300 K": [9.6e-05, 0.00093, 0.0073, 0.047], "600 K": [6.2e-05, 0.00062, 0.0058, 0.05], "900 K": [7.2e-05, 0.00072, 0.0072, 0.081]}, "b": {"300 K": [0.027, 0.26, 2.5, 19], "600 K": [0.022, 0.22, 2.1, 18], "900 K": [0.019, 0.19, 1.8, 16]}, "c": {"300 K": [0.057, 0.56, 5.4, 37], "600 K": [0.045, 0.45, 4.4, 35], "900 K": [0.037, 0.37, 3.6, 31]}}, "fermi_level_below_the_valence_band_top_eV": {"300 K": [-0.12, -0.05, 0.02, 0.15], "600 K": [-0.29, -0.17, -0.04, 0.13], "900 K": [-0.48, -0.3, -0.12, 0.1]}, "conductivity_mass_in_electron_masses": {"300 K": [1.0, 1.0, 1.1, 1.5], "600 K": [1.3, 1.3, 1.3, 1.6], "900 K": [1.5, 1.5, 1.5, 1.8]}, "seebeck_mass_in_electron_masses": {"300 K": [1.9, 1.9, 1.8, 2.2], "600 K": [2.0, 2.0, 2.0, 2.2], "900 K": [2.1, 2.1, 2.1, 2.1]}, "highest_power_factor_over_relaxation_time_1e10_W_per_m_K2_s": {"300 K": 9.5, "600 K": 25, "900 K": 38}, "doping_at_that_power_factor_per_cm3": {"300 K": 2e+20, "600 K": 6e+20, "900 K": 9e+20}, "seebeck_coefficient_at_that_power_factor_microvolt_per_K": {"300 K": 147, "600 K": 147, "900 K": 163}, "gap_of_these_bands_eV": 3.44}, "ground_state": {"method": "r²SCAN", "program": "dft", "energy_above_hull_meV_per_atom": 0, "magnetic_order": "none"}, "notes_on_the_results": {"notes": ["The bands have a gap of 3.44 eV, against a gap of 3.44 eV without spin–orbit coupling.", "Within 0.3 eV of their top, the valence bands have maxima at the zone-boundary point k = (1, 0, 0) (one valley), at Γ (one valley, 0.09 eV lower) and at Γ (one valley, 0.29 eV lower). Here k is in the reciprocal axes of the conventional cell. Valleys with a barrier of under 15 meV between them count as one.", "The values without an axis are for grains of all orientations side by side. It can conduct under 5% as well along a as it does at best, so the coefficient there is of little use."], "on_the_method": {"known_error": "In our only tests with gaps over 1 eV in r²SCAN, on three oxides and TiCoSb, whose gaps reach 2.2 eV, it fell short of all 14 measured coefficients, typically by a third."}}, "run_times": {"this_property": ["r²SCAN+SOC single point with band energies, 3 runs (18 atoms, 32 k-points): from 34 s (bands at 32 k-points) to 72 s (bands at 74 k-points) on 16 vCPUs (AMD EPYC), summing to 2.6 min.", "BoltzTraP2, band interpolation and Boltzmann transport (18 atoms, 22 bands, 139 irreducible k-points): 5 s on 4 vCPUs (AMD EPYC).", "BoltzTraP2, band interpolation and search for valleys (18 atoms, 22 bands, 139 irreducible k-points): 3 s on 4 vCPUs (AMD EPYC).", "Together these used 42 vCPU-minutes."]}}